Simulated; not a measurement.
{"formula": "Cs2CeCu3F12", "space_group": "R-3m", "property": "magnetic ground state among collinear orders", "method": {"name": "r²SCAN+U (U = 3 eV on Cu)", "program": "dft", "known_error": "It can choose the wrong order, or give one to a crystal that really has none, and on three antiferromagnets of divalent Cu in our tests, r²SCAN with a U made the strongest coupling 1.3 to 1.9 times the measured one."}, "notes": ["The moments are spins alone, and a site's is that within a sphere whose radius is about 0.4 of its atom's shortest bond.", "A label such as F1 counts that element's sites, in the structure's order.", "In our tests on five chlorides and bromides, the gap in r²SCAN with a U was up to 1.5 eV too narrow. We have tested no fluoride, whose gap may be several eV too narrow."], "caution": "Some of these results are doubtful; see the notes after them.", "structure": {"cell": {"a": 7.245, "c": 20.397}, "sites": [["Cs", "6c", 0, 0, 0.3988], ["Ce", "3a", 0, 0, 0], ["Cu", "9d", 0.5, 0, 0.5], ["F", "18h", 0.1291, 0.8709, 0.1709], ["F", "18h", 0.1486, 0.8514, 0.9456]], "relaxed_in": "r²SCAN+U (U = 3 eV on Cu)", "starting_structure": "a calculated one from the Alexandria database"}, "values": {"magnetic_order": "ferrimagnetic", "kind_of_order_is_decided_in_this_method": true, "net_moment_μB_per_formula_unit": 1.0, "magnetisation_T": 0.038, "site_moments_μB": {"Cu": [0.81, -0.79], "F1": [0.08, 0.0]}, "list_of_orders": [{"order": "the ground state's order (spins opposed in 2/3 of the Cu–Cu pairs at 3.62 Å, 2/3 at 6.28 Å and 2/3 at 7.11 Å)", "energy_meV_per_magnetic_atom": -25}, {"order": "spins opposed in 2/3 of the Cu–Cu pairs at 3.62 Å, 2/3 at 6.28 Å and 1/3 at 7.11 Å", "energy_meV_per_magnetic_atom": -25}, {"order": "spins opposed in 2/3 of the Cu–Cu pairs at 3.62 Å, 1/3 at 6.28 Å and 1/3 at 7.11 Å", "energy_meV_per_magnetic_atom": -24}, {"order": "spins opposed in 1/3 of the Cu–Cu pairs at 3.62 Å, 2/3 at 6.28 Å and 2/3 at 7.11 Å", "energy_meV_per_magnetic_atom": -13.2}, {"order": "parallel spins", "energy_meV_per_magnetic_atom": 0}]}, "ground_state": {"method": "r²SCAN+U", "program": "dft", "energy_above_hull_meV_per_atom": 20}, "notes_on_the_results": {"notes": ["By their coarse meshes of k-points, the list's energies can be several meV off.", "Spins are opposed in 2/3 of the Cu–Cu pairs at 3.62 Å. The pairs that F bridges at over 140° are Cu–F–Cu at 3.62 Å (144°), 2/3 opposed.", "This is the lowest state found from seven collinear starts. The list's distances and energies, per Cu, are from rougher runs with fewer k-points, on the structure relaxed from parallel spins. With the two compared states relaxed and with the full k-points, this state lies 26 meV per Cu below parallel spins. The list leaves out further states, from 0.0 up.", "By our own fit to the orders' energies, the Cu–Cu pairs at 3.62 Å favour opposed spins, yet this order has 1/3 of them parallel. So a non-collinear order, which this search leaves out, may be lower.", "In its magnetic order, a distortion shifts atoms by up to 0.02 Å, which is averaged out in the structure that is given.", "The electrons with a U may settle in several states, and this is the lowest that a search found in this cell."]}}